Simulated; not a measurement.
{"property": "binding of a point defect to a dislocation", "host": "InP", "host_structure": "zinc-blende", "dislocation": "90° Shockley partial", "burgers_vector": "1/6⟨112⟩, 2.41 Å long", "line": "⟨110⟩", "glide_plane": "{111}", "core": "P core", "form": "glide set, with the double-period reconstruction", "defect": "Au in place of In", "series": ["Substitutes for In, and its vacancy, at the 90° Shockley partial (P core; double period) in InP, by defect", "Au in place of In at the dislocations of InP, by dislocation"], "definition": "The defect's energy in the perfect crystal less that at its best place found at the core, each over the same cell without it, so that a positive value means attraction. The defect is defined by the atoms added and removed, and may take any shape. The main value has the Fermi level at the middle of each method's own gap, and on each side the charge that HSE06 makes stable there, among those found. The cores' own bands keep their filling.", "cell": "A periodic cell of 576 atoms, 16.7 Å long along the line, has two straight dislocations of opposite sign, joined by a ribbon of intrinsic stacking fault. Each lies 20 Å from the nearest other, and the cell was strained to cancel its mean stress, except along the line. The two cores are chemically unlike, and can carry opposite charges, which shifts each one's electrostatic potential. One dislocation takes the defect.", "method": "Plane-wave PAW DFT in our DFT code, at 0 K, with no vibrations or spin–orbit coupling. Every run has a cutoff of 330 eV (the middle of its fade, and below the program's default for many elements) and Gaussian smearing of 0.01 eV. r²SCAN relaxed the structures, at its own lattice. The values in HSE06 and a dielectric-dependent r²SCAN hybrid (10.3% exact exchange, which is 1/ε∞ in r²SCAN) are single points on those. Each supercell's energy follows our DFT code's search for lower electronic states, magnetic ones included. The reference is a perfect supercell of 576 atoms with the same length along the line. Forces are under 0.02 eV/Å, at the k-point (¼, ¼, ¼). Charged cells have Kumagai and Oba's correction, with r²SCAN's static permittivity (a mean of 12.7), and the two cells are aligned by the potential at the atoms farthest from the cores. A charge counts only where our own test finds its carriers bound to the defect, and not spread through the cell or along a core. A carrier that only a hybrid's own relaxation would trap is missed.", "search": "At the core the learned potential PET-MAD made 65 relaxations, from unlike sites and from random leaps. At each charge of the main search another learned potential relaxed 45 starts. DFT relaxed 17 structures: the lowest of those and some sites picked for their strain or bonding, and at other charges its own lowest and some with a bond opened. The perfect crystal was searched likewise, with 9 in DFT.", "known_errors": "This kind of calculation missed its small check against measurements. In Si, r²SCAN binds neutral O 44% and neutral B 90% more strongly than measured, and neutral Au 53% more weakly, though measurements average over sites. A weaker check of sites, mostly against images of nitride alloys, passed with 9 of 10: in eight cases in GaN, AlN and diamond (four from one experiment) r²SCAN puts the solute on the observed side of the core, as its size alone would, and in GaN it picks the dislocation that gathers more Al, but not the one that gathers more Mg. Binding energies in other hosts, and the charge levels, are unchecked. In 15 repeats, a cell with 1.8 times the atoms changed r²SCAN's binding by 0.025 eV (3%) on average, and by up to 0.08 eV (20%) for a charged dopant in GaAs. In 5, a longer line changed it by 0.016 eV (1%) on average. In 29 random cases, two searches from different seeds, one twice as wide and neither with exchanges of atoms, gave main values within 0.05 eV in 25. For a vacancy and an interstitial in SiC they differed by 0.6 and 0.7 eV (19 and 66%). In 6 cases the energy at some charge differed by over 0.1 eV, so the other charges and the levels are less sure. On 67 bindings in 14 semiconductors, r²SCAN in VASP differed by 0.024 eV (2%) on average, and at most by 0.18 eV (43%), for Cu in InP. That leaves out five in which VASP ended in another spin state, and those in which it gave no value. In 58 tests of r²SCAN, PBEsol and RPBE on small cells, these settings gave forces within 0.5% of those at 600 eV with the default cores.", "doubts": ["A charged defect's binding here includes the electrostatic potential of a charged line, which depends on the distance to the other core, and in a real crystal on its screening."], "charge": {"at_the_core": -1, "in_the_perfect_crystal": -1}, "binding_energy_eV": {"r²SCAN": 1.04, "HSE06": 1.1, "dielectric-dependent r²SCAN hybrid": 1.1}, "agreement": "All find attraction. They span 0.06 eV, or 6% of their mean size.", "by_charge": {"+3": {"r²SCAN at the core": "not calculated", "r²SCAN in the perfect crystal": "leaves holes in a band"}, "+2": {"r²SCAN at the core": "not calculated", "r²SCAN in the perfect crystal": "4 P at 2.43–2.44 Å, 0.0 μB, and metastable, as freeing carriers to a band gains 0.10 eV"}, "+1": {"r²SCAN at the core": "changes the other dislocation's bonds, probably by passing carriers to it", "r²SCAN in the perfect crystal": "4 P at 2.43–2.45 Å, 3.0 μB"}, "0": {"r²SCAN at the core": "changes the other dislocation's bonds, probably by passing carriers to it", "r²SCAN in the perfect crystal": "4 P at 2.44–2.45 Å, 0.0 μB"}, "−1": {"r²SCAN at the core": "4 P at 2.43–2.61 Å, 1.0 μB", "r²SCAN in the perfect crystal": "4 P at 2.45 Å, 1.0 μB", "binding_eV": {"r²SCAN": 1.04, "HSE06": 1.1}}, "−2": {"r²SCAN at the core": "4 P at 2.46–2.52 Å, 0.0 μB", "r²SCAN in the perfect crystal": "4 P at 2.44–2.45 Å, 0.0 μB", "binding_eV": {"r²SCAN": 1.09, "HSE06": 1.14}}}, "charge_levels": {"about": "Transitions between the charges that count, in eV above the perfect crystal's valence edge, so with no shallow, hydrogen-like ones. HSE06 has only the charges that r²SCAN makes stable, or nearly so, in or near its gap, at the core or in the crystal. The core's are given only within the window in which the clean core stays neutral, as judged by the clean array's bands and by opening a bond to trap two carriers. Here it's narrowed by a deeper trap, which separate runs found by relaxing a guest's charged form without the guest.", "r²SCAN": {"crystal's_gap": 1.03, "in_the_perfect_crystal": {"+1/0": 0.04, "0/−1": 0.31, "−1/−2": 0.67}, "window": [0.49, 0.97], "at_the_core": {"−1/−2": 0.62}, "binding_eV_with_the_Fermi_level_at_the_window's_ends": [1.04, 1.09]}, "HSE06": {"crystal's_gap": 1.36, "in_the_perfect_crystal": {"+1/0": 0.08, "0/−1": 0.42, "−1/−2": 0.83}, "window": [0.55, 1.23], "at_the_core": {"−1/−2": 0.79}, "binding_eV_with_the_Fermi_level_at_the_window's_ends": [1.1, 1.14]}}, "structures_in_r²SCAN": {"about": "Of the main states. Atoms are given in Å from the guest, with z along the line, and at the core y normal to {111}. The crystal's nearest neighbours are 2.56 Å apart. A Löwdin charge depends on its basis, and suits only a comparison of the two places.", "clean_core": {"period_ang": 8.35, "in_8.35_ang_of_line": {"rings_of_3_4_5_or_7_atoms": {"5": 4, "7": 8}, "atoms_without_their_four_usual_neighbours": {"P bonded to 3 In and 1 P": 4}}, "shortest_and_longest_bonds_ang": {"In–P": [2.49, 2.71], "P–P": [2.24, 2.24]}, "least_and_greatest_bond_angle_deg": [92, 133]}, "at_the_core": {"ang_from_the_core's_middle": 1.1, "side": "away from the extra half-plane (stretched)", "clean_site's_Voronoi_volume_percent_over_the_crystal's": 4.4, "clean_site's_neighbours": {"P": 4}, "electron's_potential_energy_at_the_clean_site_over_the_far_atoms'_eV": -0.52, "nearest_atoms": "4 P at 2.43–2.61 Å", "ang_off_its_site": 0.06, "host_atoms_that_moved_over_0.3_bonds": 0, "Lowdin_charge_e": 0.68, "moment_added_to_the_cell_muB": 1.0, "guest's_Hirshfeld_moment_muB": 0.2, "charge_correction_eV": 0.06, "atoms": ["Au 0.00 0.00 0.00", "P 1.50 -0.90 -1.69", "P -2.18 -0.95 -0.56", "P 0.77 2.34 -0.35", "P -0.15 -0.91 2.45", "In -0.44 3.29 1.68", "In -3.46 0.01 1.41", "P 3.60 -0.98 -0.89", "In 0.54 -3.38 1.88", "In -3.15 0.00 -2.69", "P -2.18 -1.02 3.37", "In -0.41 3.33 -2.43", "In 0.81 -3.39 -2.31", "P -2.97 2.54 1.58", "In 1.50 0.08 -4.13", "In -2.75 -3.43 -0.51", "In 1.45 0.03 4.19"]}, "in_the_perfect_crystal": {"nearest_atoms": "4 P at 2.45 Å", "ang_off_its_site": 0.0, "host_atoms_that_moved_over_0.3_bonds": 0, "Lowdin_charge_e": 0.72, "moment_added_to_the_cell_muB": 1.0, "guest's_Hirshfeld_moment_muB": 0.22, "charge_correction_eV": 0.06, "atoms": ["Au 0.00 0.00 0.00", "P 1.10 -0.78 -2.05", "P 1.10 -0.78 2.04", "P 0.08 2.45 -0.01", "P -2.28 -0.89 -0.01", "In -1.14 3.36 2.03", "In -3.55 -0.04 2.03", "In 3.52 0.01 -2.08", "In 1.17 -3.32 -2.08", "In 3.52 0.00 2.08", "In 1.17 -3.32 2.08", "In -1.14 3.36 -2.04", "In -3.55 -0.04 -2.04", "In 0.02 -0.02 4.18", "In 0.01 -0.01 -4.19", "In 2.40 3.44 0.00", "In -2.44 -3.41 0.00"]}}, "run_times": ["r²SCAN relaxation of the host alone in the dipole's cell, with a search for lower electronic states, in our DFT code (576 atoms): 53 s on one H100.", "a search of a defect's sites and shapes, with the learned potential PET-MAD, 2 runs (576 atoms): 163 to 251 s each on 16 vCPUs (AMD EPYC, Intel Xeon).", "r²SCAN relaxation of the defect in the dipole's cell, with a search for lower electronic states, in our DFT code, 17 runs (576 atoms): 68 to 433 s each on one H100.", "relaxations with a learned potential, and not DFT, 11 runs (576 atoms): 3 to 12 s each on one shared H100.", "HSE06 single point of the defect in the dipole's cell, with a search for lower electronic states, in our DFT code, 2 runs (576 atoms): 137 to 142 s each on one H100.", "HSE06 single point of the host alone in the dipole's cell, with a search for lower electronic states, in our DFT code (576 atoms): 114 s on one H100.", "r²SCAN relaxation of carriers that the clean core traps, in the dipole's cell, with a search for lower electronic states, in our DFT code (576 atoms): 789 s on one H100.", "r²SCAN relaxation of carriers that the clean core traps, in the dipole's cell, with a search for lower electronic states, in our DFT code (576 atoms): 63 s on one H200.", "HSE06 single point of carriers that the clean core traps, in the dipole's cell, with a search for lower electronic states, in our DFT code (576 atoms): 121 s on one H100.", "dielectric-dependent r²SCAN hybrid single point of the defect in the dipole's cell, with a search for lower electronic states, in our DFT code (576 atoms): 175 s on one H100.", "dielectric-dependent r²SCAN hybrid single point of the host alone in the dipole's cell, with a search for lower electronic states, in our DFT code (576 atoms): 139 s on one H200.", "r²SCAN relaxation of the host alone in the perfect supercell, with a search for lower electronic states, in our DFT code (576 atoms): 46 s on one H100.", "r²SCAN relaxation of the defect in the perfect supercell, with a search for lower electronic states, in our DFT code, 9 runs (576 atoms): 68 to 383 s each on one H100.", "HSE06 single point of the defect in the perfect supercell, with a search for lower electronic states, in our DFT code, 5 runs (576 atoms): 136 to 1,619 s each on one H100.", "HSE06 single point of the host alone in the perfect supercell, with a search for lower electronic states, in our DFT code (576 atoms): 111 s on one H200.", "dielectric-dependent r²SCAN hybrid single point of the defect in the perfect supercell, with a search for lower electronic states, in our DFT code (576 atoms): 222 s on one H100.", "dielectric-dependent r²SCAN hybrid single point of the host alone in the perfect supercell, with a search for lower electronic states, in our DFT code (576 atoms): 148 s on one H200."]}